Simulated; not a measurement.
{"formula": "Mg2Au4ZnSn", "space_group": "R-3m", "property": "plasma frequency and Fermi velocity", "method": {"name": "r²SCAN", "program": "The DFT code and BoltzTraP2 26.3.1", "known_error": "In our tests on 28 metals, its plasma frequencies missed the measured ones by 13% in the median and were mostly too high, most of all in the magnets Fe and FeSn, at 1.7 and 2.6 times the measured."}, "notes": ["BoltzTraP2 interpolated the bands from 396 irreducible k-points. The sums over the Fermi surface are at 300 K, without spin–orbit coupling. The plasma frequency is Drude's, unscreened. All electrons are taken to have one mean free path λ, which isn't calculated. Correlations that make electrons heavier are left out."], "structure": {"cell": {"a": 4.615, "c": 23.376}, "sites": [["Mg", "6c", 0, 0, 0.2513], ["Au", "6c", 0, 0, 0.1155], ["Au", "6c", 0, 0, 0.3678], ["Zn", "3a", 0, 0, 0], ["Sn", "3b", 0, 0, 0.5]], "relaxed_in": "r²SCAN", "starting_structure": "a calculated one from the Alexandria database"}, "values": {"plasma_frequency_eV": 6.71, "rms_fermi_velocity_1e5_m_per_s": 11.0, "resistivity_times_mean_free_path_1e-16_ohm_m2": 12.4, "lowest_plasma_frequency_eV": 6.55, "highest_plasma_frequency_eV": 6.8, "resistivity_times_mean_free_path_along_best_axis_1e-16_ohm_m2": 12.2, "resistivity_times_mean_free_path_along_worst_axis_1e-16_ohm_m2": 13.0}, "ground_state": {"method": "r²SCAN", "program": "dft", "energy_above_hull_meV_per_atom": 61, "magnetic_order": "none"}, "notes_on_the_results": {"notes": ["The plasma frequency is 6.80 eV in the ab plane and 6.55 along c, with a root mean square of 6.71. On their own k-mesh, these sums have 0.26 states per eV and atom at the Fermi level.", "The resistivity times λ is 12.2 × 10⁻¹⁶ Ω m² in the ab plane and 13.0 along c, with a harmonic mean of 12.4."]}, "run_times": {"this_property": ["r²SCAN single point with band energies, 2 runs (8 atoms, 392 k-points): 18 s (bands at 58 k-points) and 18 s (bands at 144 k-points) on 4 vCPUs (AMD EPYC).", "r²SCAN single point with band energies, 3 runs (8 atoms, 392 k-points): from 15 s (bands at 320 k-points) to 18 s (bands at 396 k-points) on 16 vCPUs (AMD EPYC), summing to 50 s.", "BoltzTraP2, band interpolation and Boltzmann transport, 3 runs (8 atoms, 6 bands): from 11 s (58 irreducible k-points) to 14 s (144 irreducible k-points) on 4 vCPUs (Intel Xeon), summing to 38 s.", "Together these used 18 vCPU-minutes."]}}